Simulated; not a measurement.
{"formula": "LiGaO2", "space_group": "Pna2_1", "property": "the gap and the moments in a hybrid functional", "method": {"name": "a hybrid functional, starting from the crystal as relaxed in r²SCAN", "program": "dft", "settings": {"hybrid": "B3LYP"}, "run_in": "B3LYP", "as_run": ["The DFT code calculated the crystal as relaxed in r²SCAN, with no atom moved, in B3LYP, which has 20% exact exchange at every range, with parameters fitted to molecules."], "in_general": "Bands and any moments are made self-consistent in the hybrid from the ground state's magnetic order, with atoms held and without spin–orbit coupling. The less a crystal screens, the more exact exchange it needs. In our tests against 125 nonmagnetic solids' measured gaps, HSE06 was mostly nearer where PBE0 gave under 5 eV, which averaged 0.5 too wide. PBE0 was nearer above. Beyond 6.5 eV both fell short. The DFT code gives the levels and the moments, and our own scripts find the band edges among them."}, "notes": ["The DFT code calculated the crystal as relaxed in r²SCAN, with no atom moved, in B3LYP, which has 20% exact exchange at every range, with parameters fitted to molecules."], "structure": {"cell": {"a": 5.394, "b": 6.35, "c": 5.007}, "sites": [["Li", "4a", 0.0821, 0.1243, 0], ["Ga", "4a", 0.0828, 0.6261, -0.0042], ["O", "4a", 0.07, 0.6133, 0.6258], ["O", "4a", 0.0911, 0.1374, 0.6053]], "relaxed_in": "r²SCAN", "starting_structure": "a measured one from the Crystallography Open Database"}, "values": {"band_gap_by_B3LYP_in_eV": 5.43}, "notes_on_the_results": {"notes": ["Band gap (B3LYP): 5.43 eV, direct, at Γ. r²SCAN's own gap is 3.97 eV, and direct."]}, "run_times": {"this_calculation": ["B3LYP single point with band energies (16 atoms, 36 k-points, bands at 4 k-points): 82 s on 16 vCPUs (Intel Xeon)."]}}